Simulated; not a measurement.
{"formula": "Sc2MgZnGa2", "space_group": "P-6m2", "property": "plasma frequency and Fermi velocity", "method": {"name": "r²SCAN", "program": "The DFT code and BoltzTraP2 26.3.1", "known_error": "In our tests on 28 metals, its plasma frequencies missed the measured ones by 13% in the median and were mostly too high, most of all in the magnets Fe and FeSn, at 1.7 and 2.6 times the measured."}, "notes": ["BoltzTraP2 interpolated the bands from 384 irreducible k-points. The sums over the Fermi surface are at 300 K, without spin–orbit coupling. The plasma frequency is Drude's, unscreened. All electrons are taken to have one mean free path λ, which isn't calculated. Correlations that make electrons heavier are left out."], "values": {"plasma_frequency_eV": 3.54, "rms_fermi_velocity_1e5_m_per_s": 3.51, "resistivity_times_mean_free_path_1e-16_ohm_m2": 16.9, "lowest_plasma_frequency_eV": 2.86, "highest_plasma_frequency_eV": 3.83, "resistivity_times_mean_free_path_along_best_axis_1e-16_ohm_m2": 15.8, "resistivity_times_mean_free_path_along_worst_axis_1e-16_ohm_m2": 20.0}, "structure": {"cell": {"a": 4.417, "c": 6.536}, "sites": [["Sc", "2g", 0, 0, 0.2544], ["Mg", "1c", "1/3", "2/3", 0], ["Zn", "1f", "2/3", "1/3", 0.5], ["Ga", "1d", "1/3", "2/3", 0.5], ["Ga", "1e", "2/3", "1/3", 0]], "relaxed_in": "r²SCAN", "starting_structure": "a calculated one from the Open Quantum Materials Database"}, "ground_state": {"method": "r²SCAN", "program": "dft", "energy_above_hull_meV_per_atom": 79, "magnetic_order": "none"}, "notes_on_the_results": {"notes": ["The plasma frequency is 3.83 eV in the ab plane and 2.86 along c, with a root mean square of 3.54. On their own k-mesh, these sums have 0.71 states per eV and atom at the Fermi level.", "The resistivity times λ is 15.8 × 10⁻¹⁶ Ω m² in the ab plane and 20.0 along c, with a harmonic mean of 16.9."]}, "run_times": {"this_property": ["r²SCAN single point with band energies, 4 runs (6 atoms, 486 k-points): from 17 s (bands at 162 k-points) to 31 s (bands at 320 k-points) on 4 vCPUs, summing to 98 s.", "r²SCAN single point with band energies (6 atoms, 486 k-points, bands at 384 k-points): 11 s on 16 vCPUs (Intel Xeon).", "BoltzTraP2, band interpolation and Boltzmann transport, 3 runs (6 atoms): from 5 s (4 bands, 64 irreducible k-points) to 8 s (5 bands, 384 irreducible k-points) on 4 vCPUs (AMD EPYC), summing to 19 s.", "Together these used 11 vCPU-minutes."]}}